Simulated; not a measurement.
{"formula": "Y3RuRh2", "space_group": "P4/mmm", "property": "electric field gradients and quadrupole couplings", "method": {"name": "r²SCAN", "program": "dft", "known_error": "In our tests on 74 crystals, 83 quadrupole couplings of various elements lay typically 10% from the measured ones, and within 25% four times in five, though small ones can be far off."}, "notes": ["The gradients are for atoms at rest. Vzz is the tensor's principal value of largest size. A coupling is the size of eQVzz/h, for the isotope's tabulated quadrupole moment Q (Stone, IAEA, INDC(NDS)-0833, 2021). A site's number counts its element's sites in the structure's order."], "caution": "Some of these results are doubtful; see the notes after them.", "values": {"sites": {"Y1": {"Vzz_1e21_V_per_m2": 0.5, "asymmetry": 0.0}, "Y2": {"Vzz_1e21_V_per_m2": null}, "Ru": {"Vzz_1e21_V_per_m2": 2.48, "asymmetry": 0.0, "Vzz_axis": "along c", "isotope": "101Ru", "quadrupole_coupling_size_MHz": 27.6, "highest_NQR_line_MHz": 8.29}, "Rh": {"Vzz_1e21_V_per_m2": -1.35, "asymmetry": 0.0}}}, "structure": {"cell": {"a": 3.41, "c": 10.202}, "sites": [["Y", "1a", 0, 0, 0], ["Y", "2g", 0, 0, 0.3365], ["Ru", "1d", 0.5, 0.5, 0.5], ["Rh", "2h", 0.5, 0.5, 0.1647]], "relaxed_in": "r²SCAN", "starting_structure": "a calculated one from the Alexandria database"}, "ground_state": {"method": "r²SCAN", "program": "dft", "energy_above_hull_meV_per_atom": 0, "magnetic_order": "none"}, "notes_on_the_results": {"notes": ["In 10²¹ V/m², Vzz comes out as +0.18 (asymmetry 0.00) at Y2. That isn't given as a value, since it changes much with the k-points.", "By Löwdin's projections, Ru's d orbitals hold 7.57 electrons, and dxy + dx²−y² − (dxz + dyz)/2 − dz² is −0.03, with z along the axis of Vzz. These counts move charge from anions to cations, so they compare only between sites with like neighbours, and to about 0.03 electron. A positive imbalance makes Vzz more positive, but uneven p orbitals, which aren't counted, often outweigh it.", "At Y1 and Rh, a coarser mesh of k-points may change the gradient by up to a quarter, or by 0.04 × 10²¹ V/m² where it is small."]}, "run_times": {"this_property": ["r²SCAN single point with electric field gradients (6 atoms, 3,380 k-points): 11 s on 16 vCPUs (AMD EPYC).", "r²SCAN single point with electric field gradients (6 atoms, 1,568 k-points): 18 s on 4 vCPUs (AMD EPYC).", "r²SCAN single point (6 atoms, 726 k-points): 16 s on 4 vCPUs (AMD EPYC).", "Together these used 5.2 vCPU-minutes."]}}